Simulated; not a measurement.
{"film": "Mo", "face": "Mo(110)", "precursor": "MoCl4", "co_reactants": ["SiH(CH3)3"], "about": "A calculated cycle of thermal atomic layer deposition (ALD), in growth on one face of the film itself, so it says nothing of nucleation on another material. Its values are calculated, and use a measurement only where they say so. The precursor and the process may never have been tried, and volatility wasn't calculated. * marks an adsorbed species, (g) a gas and (s) a solid. Formulas show which atoms are joined, and no multiple bonds.", "caveat": "In rev-vdW-DF2's tests of this slab with Cl, CO and an adatom, a finer k-mesh than the energies' moved an energy of adsorption by up to 0.03 eV (1.5%), a wider cell (where the site was the same) by 0.02 eV (0.8%), and more held layers by 0.02 eV (0.9%), where the percentages are of those energies' mean size.", "series": ["Thermal ALD on Mo(110) with SiH(CH3)3, in which the metal's precursor changes", "Thermal ALD on Mo(110) from MoCl4, in which the co-reactant changes", "Thermal ALD from MoCl4 and SiH(CH3)3, in which the film or its face changes"], "conditions": "MoCl4 at 10 Pa for 2 s, then SiH(CH3)3 at 100 Pa for 10 s, each followed by 5 s in vacuum. Single MoCl4 units are in equilibrium with larger molecules, which are taken to land as such units with no barrier.", "method": {"slab": "The slab was cut from the crystal at rev-vdW-DF2's lattice (a = 3.149 Å), and is 6.7 Å thick, with its lowest 50% of atoms held.", "dft": "Plane-wave PAW DFT in our DFT code. Each adsorbed fragment and each step was calculated alone on a slab about 11 to 14 Å wide. Learned potentials proposed poses and paths, and rev-vdW-DF2 gave the structures and the adsorbates' harmonic vibrations. r²SCAN+rVV10, optB88-vdW and RPBE are single points on those. optB88-vdW is close kin to rev-vdW-DF2, so their agreement shows little. RPBE has no dispersion, and can leave a molecule unbound on those structures, which acts as a false barrier to its landing, so its kinetics means little for bulky precursors.", "network": "The steps were listed by rule: the loss of each ligand, the scissions of small fragments, chosen transfers of H and of ligands, and the ways to volatile products. A step outside that list may be faster. A metal complex or silane that any of our cycles doses is taken only in the pose in which it lands, even where a step makes it on the face. Some have a form that is lower by 0.2 to about 2 eV, so such a step can be far too slow. No step here joins C* to C2*, which can matter. ", "rates": "Harmonic transition-state theory, on the adsorbates' own modes less a saddle's lowest, with those under 50 cm⁻¹ raised to that, and ideal gases with their full entropy. There's no tunnelling, and equivalent paths count once. Diffusion and a molecule's landing in its adsorbed state are assumed to have no barrier. An atom joins or leaves a solid, with no barrier, as a bare adatom. On a flat face a lone one usually lies well above the solid, so the last ligand may leave more easily at a real step or island. A metal atom can also do so with one of the face's O, as at a kink, and in a further run with one halogen. Either can give etching, which may or may not be real. Where DFT's layers of a compound film's own elements, or of Al or Zn, gather into islands, atoms also pass straight between those and the solids, which can speed etching as well as growth, though a step's values are a lone adatom's. Other atoms first have to leave theirs.", "simulation": "Our own mean-field rate equations, with 15 sites a nm² and nothing fitted to measurements, ran from the clean face for up to 100 cycles. Residues can go on building up for thousands, so even a growth that isn't marked as still changing may later fall, or stop. By-products never return, one with a metal, Si or B but no C or H leaves no faster than its vapour pressure in that functional allows (where it isn't also a reactant, and the calculated solids and 100 Pa of O2 can make it up; RPBE's is often many powers of ten above the others', and can give false etching), and the face keeps its structure. In a cycle, residues stay on top and block the face, and a solid that their chemical potentials favour is only noted. The precursor was also run by itself, on the steps that all its cycles on this face share, and once more with its metal's carbides, nitrides, oxides and phosphides free to grow and one atomic layer of the film within reach. Any carbon of its own can also become graphite, with no barrier, in a third such run, and in no other. In those three its own O, and its N except on a nitride, are crowded as its other fragments are. No other solid has a surface of its own, so the model can miss the growth of an oxide that ends a real window. The cycles ended sooner only where they repeated exactly, or were very slow to integrate. Any others are marked as still changing if their deposit varied by over 5% plus 0.005 atoms a nm² in the last 30, unless they swing. A swing's mean can depend on the time steps. Si or B that nothing takes up stays adsorbed, so its dose limits itself by assumption. Bare foreign adatoms that are under 1e-20 a site name no solid, unless the face also holds islands of them, or bare carbon chains.", "crowding": "A fragment's binding weakens as in DFT's layers of it, or of one with the same two or more atoms other than H, and steeply beyond the densest, which a small cell can make too sharp for a large ligand. Any other, and NH3, is raised by the layer's spreading pressure times its van der Waals footprint, and if it's volatile by at most its binding. Any attraction in DFT's layers is left out, unless single atoms gather into islands. A gas with a calculated vapour pressure counts as volatile above 1e-4 Pa, a sharp switch that can itself start or stop the growth. Only this cycle's own layers lend their curves, so another cycle on this face may crowd the same fragment differently. A molecule that may lie on top of the layer takes almost no room, so one that evaporates slowly can pile up past a layer. A metal complex's saddle is raised as its reactants are, and any other by the mean of its two sides. There are no hydrogen bonds between unlike species, so NH3 and H2O are hindered too much. In 5678 of our rev-vdW-DF2 calculations of a fragment or a saddle in a layer of another, made after this rule was chosen, the mean rise was 0.52 eV, and 0.80 eV by this rule, whose mean error was 0.50 eV (77% of the rises' mean size). 40% of those layers were of O, CO, Cl or F, and 75% on pure metals. A full layer can jam, since a step's products need their whole size in it, which can give a false lack of growth. Growth can be very sensitive to those sizes: making one residue 7% smaller cut one cycle's a hundredfold, and giving fragments that differ only in H their own sizes, in place of one, moved some onsets by over 200 K, in several functionals alike. The model also assumes that H crowds only H, that bare metal atoms crowd only each other, that a co-reactant's own O, N, halogen, Si, B, Al or Zn species crowd only each other (but for O beside a halide or oxide precursor), and that all the rest crowd each other. In DFT's layers those groups do crowd each other. The assumption stands in for a real layer's defects and for reactions on top of it, so the groups' amounts can add up to more than a real face holds. One further run has a single group."}, "checks_against_measurements": ["This model missed our pass mark against published processes (70% of each outcome right, and temperatures within 50 K, better than guessing their median and 75% in order). So did an earlier version, whose cases guided its changes. It ran at its own doses, on flat faces, and is fitted to no case, but wasn't built blind to any. Growth counted, self-limited or not, at any temperature that the paper tried, unless one foreign solid stayed favoured. The figures are rev-vdW-DF2's. Its new cases are too few for a pass. Of 6 processes that grew the metal, it grew it in 3, but all of those are just old cases with one more dose. In 6 that grew an oxide or a nitride, it grew no metal, but nothing else either. For 7 precursors, its temperatures of decomposition were a mean 219 K from the published ones (42% of the absolute temperature; +162 K with its sign), or 120 K (23%; +40 K) if their carbon can become graphite, against 85 K for guessing their median. Many of the published ones are only upper bounds, and one is disputed. On the old cases, which are no test of the changes, it grew the metal in 19 of the 24 that did (RPBE in 4, and rev-vdW-DF2 in 2 if every adsorbate crowds every other), and wrongly in 3 of the 11 that didn't. It was off by 78 K (16%; +58 K) in 18 lowest reported temperatures of growth, against 47 K for guessing, and by 267 K (50%; +255 K) in 8 of decomposition, or 126 K (24%; +37 K) with graphite, against 86 K. Temperatures outside 50 to 650 °C count as those ends, and without graphite 9 of the 15 precursors didn't decompose below 650 °C. Most of the processes that grew the metal burn the ligands of Ru, Rh or Ir, and none confirms the model's growth from a chloride, or of a silicide or an aluminide.", "Against the tabulated enthalpies of 26 whole reactions of 12 precursors (halides, carbonyls and RuO₄), for each molecule of precursor, the mean absolute error was 1.57 eV (47% of the mean size) in rev-vdW-DF2, 1.59 (47%) in r²SCAN+rVV10, 1.94 (57%) in optB88-vdW and 1.76 (52%) in RPBE. Every one was too far uphill in every method, so the methods' spread doesn't show this error. VASP repeated three of them in all but RPBE, and was a further 0.05 to 0.36 eV uphill (2% to 13% of the error). In rev-vdW-DF2, 93 differences between them of over 0.3 eV (5.1 on average) were 15% off, and 95% had the right sign. So rev-vdW-DF2 missed our pass mark (0.5 eV and 15%). For 3 that burn two precursors' ligands, the mean absolute error was 5.53 eV (8.9% of the mean size) in rev-vdW-DF2, 4.46 (7.1%) in r²SCAN+rVV10, 5.67 (9.1%) in optB88-vdW and 4.88 (7.8%) in RPBE. So rev-vdW-DF2 missed our pass mark (the same).", "Against 15 barriers of small molecules on Ru, Rh, Ir and NiAl, derived from measurements (three are those of functionals that match molecular beams, one of them RPBE), the mean absolute error was 0.41 eV (46% of the mean size) in rev-vdW-DF2, 0.50 (55%) in r²SCAN+rVV10, 0.35 (39%) in optB88-vdW and 0.16 (18%) in RPBE. On average rev-vdW-DF2 put the 7 from the gas 0.56 eV (77%) too low, the 5 splittings on the surface 0.29 eV (31%) too low and the 3 recombinations 0.28 eV (22%) too high. In rev-vdW-DF2, 29 differences between them of over 0.2 eV (0.87 on average) were 58% off, and 86% had the right sign. So rev-vdW-DF2 missed our pass mark (0.2 eV and 25%, with differences under 50% off and 85% right in sign). RPBE met it. Trends between faces are barely tested. No measured case had a halogen, a precursor or a large ligand, or was on Mo or a silicide.", "Against 9 binding energies of H, O and small molecules on Ru, Rh and Ir, derived from measurements, the mean absolute error was 0.33 eV (29% of the mean size) in rev-vdW-DF2, 0.49 (43%) in r²SCAN+rVV10, 0.33 (29%) in optB88-vdW and 0.29 (25%) in RPBE. In rev-vdW-DF2, all of them were too strong. RPBE's error is mostly that of NH₃ and two alkanes, which it binds too weakly or not at all. In rev-vdW-DF2, 7 differences between them of over 0.2 eV (0.61 on average) were 25% off, and 100% had the right sign. So rev-vdW-DF2 missed our pass mark (0.2 eV and 25%, with differences under 50% off and 85% right in sign). Trends between faces are barely tested. No measured case had a halogen, a precursor or a large ligand, or was on Mo or a compound."], "this_network": {"fragments": 56, "steps": {"with a saddle": 65, "with no saddle on their lowest proposed path": 5, "with an estimated top": 10, "dropped, since a fragment of theirs falls apart by itself": 6, "left out for want of a value": 2}, "layers": 11, "left_out": ["MoCl* + H* → Mo* + HCl*", "SiCl* + H* → HCl* + Si*"]}, "how_steps_are_given": "Each functional's list is the reaction energy and the barrier (electronic, in eV), and log10 of the rate constant per second at 200, 300 and 400 °C. All are for the bare face, and count from reactants that lie apart, so crowding changes them. A rate is the constant times each reactant's coverage, and a landing's is for one site at its dose's pressure. The bonds and the prefactor are rev-vdW-DF2's, and the prefactor goes with the electronic barrier at 300 °C. The lists of fastest steps rank only scissions, chosen transfers and desorption, and not additions or most other reverse steps, which may be faster.", "cycle": {"simulation": "rev-vdW-DF2's at 400 °C", "outcome": "no growth of Mo, with solid C favoured", "route": "A closed route for one unit of film, which doesn't run at any useful rate. It's pieced together from the commonest steps in any of that simulation's cycles, with a preference for taking up a co-reactant and for ordinary by-products.", "net": {"reaction": "MoCl4(g) + 4 SiH(CH3)3(g) → Mo(s) + 4 SiCl(CH3)3(g) + 2 H2(g)", "electronic energy, and free energy at 200, 300 and 400 °C with each gas at 1 bar, in eV": {"rev-vdW-DF2": [-3.64, -3.94, -3.99, -4.05], "r²SCAN+rVV10": [-3.47, -3.76, -3.81, -3.87], "optB88-vdW": [-3.42, -3.72, -3.77, -3.83], "RPBE": [-2.88, -3.18, -3.23, -3.29]}, "agreement": "The functionals agree on the sign at 300 °C, where they differ by up to 0.76 eV, or 21% of its mean size.", "by_other_methods": {"about": "Enthalpy at 298 K, partly from measurement. The gases and the solid's free atoms are in each method, in Gaussians, with rev-vdW-DF2's vibrations. The atoms condense by their elements' measured enthalpies of sublimation (CRC Handbook, 2000), and a compound forms from its elements in rev-vdW-DF2. It has no spin–orbit coupling, whose lowering of a heavy atom would put deposition further downhill. No rate or simulation uses it. Against the tabulated enthalpies of 12 reductions of gaseous halides and oxides by H₂, the mean absolute error was 0.46 eV (20% of the mean size) in ωB97M-V, 0.55 (23%) in ωB97M(2) and 0.35 (15%) in CCSD(T). So ωB97M-V missed our pass mark (0.5 eV and 15%). On the 26 reactions by which the slabs' methods were checked, the mean absolute error was 0.72 eV (21% of the mean size) in ωB97M-V, 0.85 (25%) in ωB97M(2) and 0.32 (9.4%) in CCSD(T). On the 3 that burn ligands, the mean absolute error was 1.68 eV (2.7% of the mean size) in ωB97M-V, 1.68 (2.7%) in ωB97M(2) and 0.32 (2.1%) in CCSD(T) (on the 1 that gave a value). No scored case had Rh or Ir.", "enthalpy_at_25_°C_eV": {"CCSD(T)": -4.77, "ωB97M-V": -4.82, "ωB97M(2)": -4.51}}}, "doses": [{"dose": "MoCl4", "sum": "MoCl4(g) + 4 Si* → Mo(s) + 4 SiCl*", "steps": [{"step": "MoCl4(g) → MoCl4*", "rev-vdW-DF2": [-5.74, 0.0, 3.7, 3.7, 3.6], "r²SCAN+rVV10": [-5.91, 0.0, 3.7, 3.7, 3.6], "optB88-vdW": [-5.64, 0.0, 3.7, 3.7, 3.6], "RPBE": [-3.59, 0.0, 3.7, 3.7, 3.6]}, {"step": "MoCl4* → MoCl2* + 2 Cl*, with no saddle by assumption", "note": "Many starts of MoCl4* fell apart as they relaxed on the learned potential PET-MAD, so the simulation lets it split and rejoin with no saddle, beside any path that has one. DFT didn't test that.", "reaction_energy_eV": {"rev-vdW-DF2": -0.99, "r²SCAN+rVV10": -0.95, "optB88-vdW": -0.99, "RPBE": -1.17}}, {"step": "MoCl2* → MoCl* + Cl*", "rev-vdW-DF2": [0.04, 0.38, 8.8, 9.5, 10.0], "r²SCAN+rVV10": [-0.01, 0.35, 9.1, 9.8, 10.2], "optB88-vdW": [0.06, 0.4, 8.6, 9.3, 9.9], "RPBE": [0.11, 0.49, 7.7, 8.6, 9.2], "bonds_at_the_saddle": "Mo–Cl 2.88 Å", "log10_prefactor": 12.8}, {"step": "MoCl* → Mo* + Cl*", "rev-vdW-DF2": [-0.3, 0.09, 11.7, 11.9, 12.0], "r²SCAN+rVV10": [-0.32, 0.08, 11.8, 12.0, 12.1], "optB88-vdW": [-0.28, 0.09, 11.7, 11.9, 12.0], "RPBE": [-0.19, 0.14, 11.2, 11.5, 11.6], "bonds_at_the_saddle": "Mo–Cl 2.72 Å", "log10_prefactor": 12.7}, {"step": "Cl* + Si* → SiCl*", "times": "4", "rev-vdW-DF2": [0.86, 1.22, -0.1, 2.1, 3.7], "r²SCAN+rVV10": [0.9, 1.31, -1.1, 1.3, 3.0], "optB88-vdW": [0.84, 1.21, 0.0, 2.3, 3.8], "RPBE": [0.49, 1.0, 2.2, 4.1, 5.4], "bonds_at_the_saddle": "Si–Cl 2.17 Å", "log10_prefactor": 12.9}, {"step": "Mo* → Mo(s)", "reaction_energy_eV": {"rev-vdW-DF2": -1.12, "r²SCAN+rVV10": -1.18, "optB88-vdW": -1.03, "RPBE": -0.99}}]}, {"dose": "SiH(CH3)3", "sum": "4 SiH(CH3)3(g) + 4 SiCl* → 4 SiCl(CH3)3(g) + 2 H2(g) + 4 Si*", "steps": [{"step": "SiH(CH3)3(g) → SiH(CH3)3*", "times": "4", "rev-vdW-DF2": [-0.42, 0.0, 5.0, 4.9, 4.9], "r²SCAN+rVV10": [-0.55, 0.0, 5.0, 4.9, 4.9], "optB88-vdW": [-0.48, 0.0, 5.0, 4.9, 4.9], "RPBE": [0.44, 0.44, -2.6, -1.7, -1.0]}, {"step": "SiH(CH3)3* → Si(CH3)3* + H*, with no saddle by assumption", "times": "4", "note": "Many starts of SiH(CH3)3* fell apart as they relaxed on the learned potential PET-MAD, so the simulation lets it split and rejoin with no saddle, beside any path that has one. DFT didn't test that.", "reaction_energy_eV": {"rev-vdW-DF2": -1.48, "r²SCAN+rVV10": -1.64, "optB88-vdW": -1.29, "RPBE": -1.11}}, {"step": "SiCl* → Cl* + Si*", "times": "4", "rev-vdW-DF2": [-0.86, 0.36, 8.4, 9.0, 9.5], "r²SCAN+rVV10": [-0.9, 0.41, 7.8, 8.6, 9.1], "optB88-vdW": [-0.84, 0.37, 8.3, 9.0, 9.5], "RPBE": [-0.49, 0.51, 6.8, 7.7, 8.4], "bonds_at_the_saddle": "Si–Cl 2.17 Å", "log10_prefactor": 12.2}, {"step": "Si(CH3)3* + Cl* → SiCl(CH3)3*", "times": "4", "rev-vdW-DF2": [1.63, 1.99, -7.7, -3.9, -1.2], "r²SCAN+rVV10": [1.81, 2.19, -9.8, -5.7, -2.7], "optB88-vdW": [1.45, 1.88, -6.5, -2.9, -0.4], "RPBE": [1.03, 1.64, -4.0, -0.9, 1.4], "bonds_at_the_saddle": "Si–Cl 2.46 Å", "log10_prefactor": 13.6}, {"step": "SiCl(CH3)3* → SiCl(CH3)3(g)", "times": "4", "rev-vdW-DF2": [0.68, 0.68, 9.2, 10.3, 11.0], "r²SCAN+rVV10": [0.79, 0.79, 8.0, 9.3, 10.2], "optB88-vdW": [0.77, 0.77, 8.3, 9.6, 10.4], "RPBE": [-0.2, 0.0, 13.0, 13.1, 13.1], "log10_prefactor": 16.3}, {"step": "2 H* → H2*, with no saddle by assumption", "times": "2", "note": "Many starts of H2* fell apart as they relaxed on the learned potential PET-MAD, so the simulation lets it split and rejoin with no saddle, beside any path that has one. DFT didn't test that.", "reaction_energy_eV": {"rev-vdW-DF2": 1.01, "r²SCAN+rVV10": 1.13, "optB88-vdW": 0.99, "RPBE": 0.95}}, {"step": "H2* → H2(g)", "times": "2", "rev-vdW-DF2": [0.4, 0.4, 10.5, 11.1, 11.6], "r²SCAN+rVV10": [0.49, 0.49, 9.5, 10.3, 10.9], "optB88-vdW": [0.35, 0.35, 11.0, 11.6, 11.9], "RPBE": [0.21, 0.21, 12.6, 12.8, 13.0], "log10_prefactor": 14.7}]}]}, "competing_reactions": {"fastest_steps_of_each_reactant_and_ligand": {"MoCl4*": [{"step": "MoCl4* → MoCl2* + 2 Cl*, with no saddle by assumption", "values": "as above"}, {"step": "MoCl4* → MoCl3* + Cl*", "rev-vdW-DF2": [0.23, 0.23, 10.5, 11.0, 11.2], "r²SCAN+rVV10": [0.25, 0.25, 10.2, 10.8, 11.1], "optB88-vdW": [0.23, 0.23, 10.4, 10.9, 11.2], "RPBE": [0.02, 0.16, 10.8, 11.0, 11.3], "bonds_at_the_saddle": "Mo–Cl 3.28 Å", "log10_prefactor": 13.0}, {"step": "MoCl4* → MoCl4(g)", "rev-vdW-DF2": [5.74, 5.74, -42.1, -31.6, -24.3], "r²SCAN+rVV10": [5.91, 5.91, -43.9, -33.1, -25.5], "optB88-vdW": [5.64, 5.64, -41.0, -30.7, -23.5], "RPBE": [3.59, 3.59, -19.2, -12.7, -8.2], "log10_prefactor": 18.9}], "SiH(CH3)3*": [{"step": "SiH(CH3)3* → Si(CH3)3* + H*, with no saddle by assumption", "values": "as above"}, {"step": "SiH(CH3)3* → SiH(CH3)3(g)", "rev-vdW-DF2": [0.42, 0.42, 11.4, 12.1, 12.6], "r²SCAN+rVV10": [0.55, 0.55, 10.1, 11.0, 11.6], "optB88-vdW": [0.48, 0.48, 10.8, 11.6, 12.1], "RPBE": [-0.44, 0.0, 13.0, 13.1, 13.1], "log10_prefactor": 15.8}, {"step": "SiH(CH3)3* → Si(CH3)3* + H*", "note": "Its top isn't a converged saddle, but is held where a learned potential's was.", "rev-vdW-DF2": [-1.48, 0.17, 9.8, 10.1, 10.2], "r²SCAN+rVV10": [-1.64, 0.15, 10.0, 10.2, 10.4], "optB88-vdW": [-1.29, 0.22, 9.2, 9.6, 9.8], "RPBE": [-1.11, 0.32, 8.2, 8.7, 9.1], "log10_prefactor": 11.5}]}, "the_precursor_alone": {"about": "One dose and purge of the precursor on the clean face at 400 °C, in rev-vdW-DF2's simulation.", "gases_given_off_less_taken_up_per_nm2": {"MoCl4(g)": -2.7, "MoCl3(g)": 0.22}, "left_on_each_nm2": {"Cl*": 10}, "doubt": "For its gases to leave at 400 °C, the model's crowding has to weaken their binding: MoCl3's by at least 2.3 eV. On a real face they may stay, or react in another way.", "one_of_its_routes": "MoCl4(g) → Mo(s) + 4 Cl*", "steps": [{"step": "MoCl4(g) → MoCl4*", "values": "as above"}, {"step": "MoCl4* → MoCl2* + 2 Cl*, with no saddle by assumption", "values": "as above"}, {"step": "MoCl2* → MoCl* + Cl*", "values": "as above"}, {"step": "MoCl* → Mo* + Cl*", "values": "as above"}, {"step": "Mo* → Mo(s)", "values": "as above"}]}, "by_thermodynamics": {"about": "Each reactant's most favourable overall reaction by itself or with the film, whatever its rate, among the calculated solids and this network's gases, by rev-vdW-DF2's free energy at 300 °C.", "MoCl4": {"reaction": "Mo(s) + MoCl4(g) → 2 MoCl2(s)", "electronic energy, and free energy at 200, 300 and 400 °C with each gas at 1 bar, in eV": {"rev-vdW-DF2": [-2.56, -1.34, -1.11, -0.87], "r²SCAN+rVV10": [-2.52, -1.3, -1.07, -0.83], "optB88-vdW": [-2.7, -1.48, -1.25, -1.01], "RPBE": [-1.09, 0.12, 0.36, 0.59]}, "agreement": "The functionals disagree on the sign at 300 °C, where they differ by up to 1.61 eV, or 170% of its mean size."}, "SiH(CH3)3": {"reaction": "9 Mo(s) + SiH(CH3)3(g) → Mo3Si(s) + 3 Mo2C(s) + 5 H2(g)", "electronic energy, and free energy at 200, 300 and 400 °C with each gas at 1 bar, in eV": {"rev-vdW-DF2": [-0.71, -3.59, -4.0, -4.42], "r²SCAN+rVV10": [-0.13, -3.01, -3.42, -3.84], "optB88-vdW": [-0.32, -3.21, -3.61, -4.04], "RPBE": [0.43, -2.45, -2.85, -3.28]}, "agreement": "The functionals agree on the sign at 300 °C, where they differ by up to 1.15 eV, or 33% of its mean size."}}, "decomposition_in_the_gas": {"method": "Single points in Gaussian bases in our DFT code, on PBE0-D3(BJ) structures, for the single steps that a search with the learned potential OrbMol-v2 found likeliest. Saddles have transition-state theory's rates, and bonds that break without one a ceiling, from rejoining at every collision. The rates are for 10 Pa of the vapour in 100 Pa of N2, and are forward ones alone, so less is lost where the products rejoin. Surfaces, chains and routes of several steps aren't counted, and can be far faster. Against 5 measured rates of silanes' and aluminium alkyls' eliminations at high pressure, the rates were off by a mean factor of 18.1 in ωB97M-V, 19.8 in PBE0-D3(BJ) and 86.0 in r²SCAN-D4. As free-energy barriers, in ωB97M-V, 8 differences between them of over 0.2 eV (0.68 on average) were 29% off, and 100% had the right sign. So ωB97M-V missed our pass mark (tenfold, with differences under 50% off and 85% right in sign). No transition metal's rate was checked, nor the slowing at low pressure. These rates aren't in the simulation.", "MoCl4": {"fastest_at_400_°C": "MoCl4 → MoCl3 + Cl", "log10 of a ceiling on the calculated channels' forward rate per second at 200, 300 and 400 °C": {"ωB97M-V": [-19.1, -13.3, -9.4], "PBE0-D3(BJ)": [-20.2, -14.2, -10.2], "r²SCAN-D4": [-22.6, -16.1, -11.7], "ωB97M(2)": [-20.0, -14.1, -10.0], "CCSD(T)": [-18.8, -13.1, -9.2]}}, "SiH(CH3)3": {"fastest_at_400_°C": "SiH(CH3)3 → Si(CH3)2 + CH4", "log10 of the calculated channels' forward rate per second at 200, 300 and 400 °C": {"ωB97M-V": [-21.5, -15.3, -10.8], "PBE0-D3(BJ)": [-20.0, -14.0, -9.5], "r²SCAN-D4": [-19.3, -13.0, -8.4], "ωB97M(2)": [-22.0, -15.7, -11.0], "CCSD(T)": [-21.1, -14.9, -10.3]}}}}, "simulated_growth": {"about": "Simulated every 25 °C. Growth is the metal's atoms a nm² in the last cycle, and counts from 0.15. It's unlimited, as in chemical vapour deposition, if it's over 30 or if a dose of the precursor by itself still deposits over a quarter as much after 200 to 1,900 s of it, on the shared steps, which lack any traps or routes that this cycle's add. That deposit may then still be changing, by tenfold or more. What one reactant deposits otherwise is named at about that share, and etching is a net loss of the metal. Such rates assume an endless supply of gas. Self-limited growth needn't be saturated, since the cycle may clear the residues that stop a reactant by itself. A window is where growth is self-limited, the metal's share of the deposit is within 9 at.% of the film's, the precursor doesn't go on depositing with its residues, and no foreign solid is named. One is named only if it's favoured at the end of every dose (in unlimited growth, of the precursor's), among the elements and the incomplete set of compounds, nearly all binary, that were calculated. The face also has to hold over one atom a nm² of each of its foreign elements, even if only in whole ligands, so a solid may be favoured within a window too. Of several, the one that gains most for each of its atoms is named, though another may be more stable. All four functionals put every checked deposition from a halide, a carbonyl or RuO4 too far uphill, by about half of its enthalpy's mean size, so a lack of growth, or etching, may be false even where they agree.", "doubt": "Near or below the simulated amounts of C*, DFT's layers rebuild the face or react, so their saturation is unsure, and a real face may go on reacting.", "rev-vdW-DF2": {"outcomes": {"50 to 650 °C": "no growth of Mo, with solid C favoured"}, "°C": [100, 150, 200, 250, 300, 350, 400], "Mo in a cycle": [0, 0, 0, 0, 0, 0, 0], "Mo from the precursor alone": [0, 0, 0.0066, 0.013, 0, 0, 0], "at_400_°C_where_the_cycles_give_no_growth": {"left_on_each_nm2": {"C2*": 6.7, "Si*": 4.4, "SiCH3*": 3.9, "C*": 0.86}}}, "r²SCAN+rVV10": {"outcomes": {"50 to 650 °C": "no growth of Mo, with solid C favoured"}, "°C": [100, 150, 200, 250, 300, 350, 400], "Mo in a cycle": [0, 0, 0, 0, 0, 0, 0], "Mo from the precursor alone": [0, 0, 0, 0.029, 0.0061, 0, 0], "at_400_°C_where_the_cycles_give_no_growth": {"left_on_each_nm2": {"C2*": 7.0, "SiCl*": 3.8, "SiCH3*": 2.2, "Si*": 1.9}}}, "optB88-vdW": {"outcomes": {"50 to 650 °C": "no growth of Mo, with solid C favoured"}, "°C": [100, 150, 200, 250, 300, 350, 400], "Mo in a cycle": [0, 0, 0, 0, 0, 0, 0], "Mo from the precursor alone": [0, 0, 0.0062, 0.011, 0, 0, 0], "at_400_°C_where_the_cycles_give_no_growth": {"left_on_each_nm2": {"C2*": 6.6, "SiCH3*": 4.8, "Si*": 3.1, "C*": 1.0}}}, "RPBE": {"outcomes": {"50 to 100 °C": "no growth of Mo", "125 to 650 °C": "no growth of Mo, with solid C favoured"}, "°C": [100, 150, 200, 250, 300, 350, 400], "Mo in a cycle": [0, 0, 0, 0, 0, 0, 0], "Mo from the precursor alone": [0, 0, 0, 0, 0, -0.083, -1.9], "at_400_°C_where_the_cycles_give_no_growth": {"left_on_each_nm2": {"C2*": 6.9, "SiCH3*": 5.4, "Si*": 1.8, "C*": 0.56}}}, "rev-vdW-DF2, if every adsorbate crowds every other": {"50 °C": "no growth of Mo, with solid MoCl2 favoured", "75 to 300 °C": "no growth of Mo", "325 to 500 °C": "no growth of Mo, with solid MoCl2 favoured", "525 to 550 °C": "no growth of Mo", "575 to 625 °C": "etching", "650 °C": "etching, with solid MoC favoured"}, "rev-vdW-DF2, if a metal atom can join or leave the film with one halogen, as at a kink": {"50 to 650 °C": "no growth of Mo, with solid C favoured"}}, "one_simulated_cycle": {"about": "Cycle 100 of rev-vdW-DF2's simulation at 400 °C, on each nm². Only the largest amounts are given.", "doses": [{"dose": "MoCl4", "gases_given_off_less_taken_up": {}, "left_after_its_purge": {"C2*": 6.7, "Si*": 4.4, "SiCH3*": 3.9, "C*": 0.86, "SiCl*": 0.53}}, {"dose": "SiH(CH3)3", "gases_given_off_less_taken_up": {"CH3(g)": 0.024, "SiH(CH3)3(g)": -0.011, "CH4(g)": 0.011}, "left_after_its_purge": {"C2*": 6.7, "Si*": 4.4, "SiCH3*": 3.9, "C*": 0.86, "SiCl*": 0.53}}], "atoms_still_piling_up_in_each_cycle": {"Si": 0.0086}}, "simulated_window_up_to_400_°C": {"rev-vdW-DF2": "none", "r²SCAN+rVV10": "none", "optB88-vdW": "none", "RPBE": "none", "agreement": "No functional has one.", "rev-vdW-DF2, if every adsorbate crowds every other": "none", "rev-vdW-DF2, if the steps whose tops weren't found have no barrier": "none", "rev-vdW-DF2, if a metal atom can join or leave the film with one halogen, as at a kink": "none"}}